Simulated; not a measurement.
{"formula": "BaNb2O6", "space_group": "P4/m", "property": "orbital make-up of the electronic states", "method": {"name": "r²SCAN, with Löwdin's projections of the states", "program": "our DFT code", "known_error": "In our tests on 61 crystals, our DFT code and VASP agreed within 0.05 eV on a centre and 1 point on a share nine times in ten, but another choice of orbitals often changes a share by 10 to 60% of itself, and typically moves a centre by 0.1 eV, or by 0.3 for an early metal's d and 0.7 for a metal's p."}, "notes": ["Our DFT code projects the states on free atoms' orbitals, made orthogonal by Löwdin's method, and our own script averages over energy, so counts and shares are approximate.", "A shell's centre is the mean energy of the middle 80% of its filled states, over all its element's atoms, and its marks are the means around their 10% and 90% points. Its count includes its share of the bonds, so a formally empty shell has one too.", "What a shell has below the lowest energy that is counted, as in the 2s bands of N, O and F, is left out, so its count can be short.", "Energies are from the valence-band top, and states are counted down to −12 eV, or −17 for Ba 5p. A shell may have gaps between its marks, so its centre is a mean and needn't be a level. Weight in a distant band can pull a mark far out, and the centre too.", "The shares of the highest filled and the lowest empty state are means over any states that are degenerate with them. Those within 0.3 eV can differ, since a flatter band nearby can outweigh that state.", "The rest of the states lies in shells that aren't named, such as most elements' outer s, or in no orbital, as between the atoms. Most metals' empty p shells aren't projected on, so their neighbours' counts and shares take in part of that weight.", "The empty d shell of Ba is projected on for the shares, and not for the counts.", "The d shell of Ba is wide enough to take in part of the neighbours' states, so its weight in the filled states can be too high.", "These states are calculated without spin–orbit coupling, which would split Ba 5p.", "The remaining notes are on the crystal's structure and ground state.", "The gap in r²SCAN is typically 20 to 30% too narrow, by our tests."], "structure": {"cell": {"a": 12.654, "c": 3.937}, "sites": [["Ba", "1a", 0, 0, 0], ["Ba", "4j", 0.1727, 0.3307, 0], ["Nb", "2f", 0, 0.5, 0.5], ["Nb", "4k", 0.0809, 0.7831, 0.5], ["Nb", "4k", 0.2943, 0.5665, 0.5], ["O", "2e", 0, 0.5, 0], ["O", "4j", 0.0671, 0.7886, 0], ["O", "4j", 0.292, 0.5825, 0], ["O", "4k", 0.0133, 0.3442, 0.5], ["O", "4k", 0.0757, 0.1377, 0.5], ["O", "4k", 0.1555, 0.4994, 0.5], ["O", "4k", 0.2157, 0.7178, 0.5], ["O", "4k", 0.3505, 0.4284, 0.5]], "relaxed_in": "r²SCAN", "starting_structure": "a calculated one from the Open Quantum Materials Database"}, "values": {"filled_shells": {"Ba 5p": {"electrons_per_atom": 5.9, "centre_eV": -10.83, "lower_mark_eV": -11.2, "upper_mark_eV": -9.1}, "Nb 4d": {"electrons_per_atom": 2.5, "centre_eV": -3.77, "lower_mark_eV": -5.3, "upper_mark_eV": -2.1}, "O 2p": {"electrons_per_atom": 4.9, "centre_eV": -2.33, "lower_mark_eV": -4.6, "upper_mark_eV": -0.7}}, "shares_within_0.3_eV_of_the_valence_band_top_percent": {"O 2p": 98, "Ba 5d": 1, "the rest": 1}, "shares_within_0.3_eV_of_the_conduction_band_bottom_percent": {"Nb 4d": 93, "O 2p": 5, "the rest": 1}, "shares_of_the_highest_filled_state_percent": {"O 2p": 99, "the rest": 1}, "shares_of_the_lowest_empty_state_percent": {"Nb 4d": 96, "O 2p": 3, "the rest": 1}}, "ground_state": {"method": "r²SCAN", "program": "our DFT code", "energy_above_hull_meV_per_atom": 28, "magnetic_order": "none"}, "notes_on_the_results": {"notes": ["The highest energy at which Ba 5p holds most of the states is −9.77 eV, and the next band begins 4.05 eV above that.", "The remaining notes are on the crystal's structure and ground state.", "The crystal lies 28 meV per atom above another structure of this formula, a measured one (COD 1534920) in space group P2_1/c."]}, "run_times": {"this_property": ["Our DFT code, r²SCAN single point with density of states, 2 runs (45 atoms, 63 k-points, 350-point k-mesh for the density of states): 2.6 to 2.9 min each on 16 vCPUs (Intel Xeon).", "Of these, the runs added for the analysis of the shells (methods run: r²SCAN) used 42 vCPU-minutes.", "Of these, the runs added for the analysis of the band edges (methods run: r²SCAN) used 46 vCPU-minutes.", "A calculation may also rest on runs that weren't added for it."]}}